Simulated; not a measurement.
{"formula": "CsLiHgS2", "space_group": "Cmme", "property": "point defect", "of": {"defect": "F on S's site"}, "method": {"name": "r²SCAN+rVV10 supercell at one k-point, searched from several starting structures in PBEsol, corrected for its size, and set against HSE06's band edges", "program": "VASP 6.6.1, with our DFT code for the band edges and the permittivity, and pydefect 0.10.1 for the correction"}, "notes": ["Charges from +1 to −3 were calculated, in a supercell of 50 atoms whose images lie 9.9 Å apart. There, at one mean-value k-point, away from Γ, VASP relaxed 20 defect structures with PBEsol, and then, with r²SCAN+rVV10, the best at each charge that the defect held. A relaxation stops, often at its first step in the second functional, once it is predicted to gain under 4 meV more in the first or 8 meV in the second, and that gain is counted. One that runs out of steps may have up to 50 meV left. The size correction (after Kumagai and Oba) uses a static permittivity of 7.2 to 9.1 by axis.", "Only the nearest neighbours are listed, so longer bonds may be left out.", "The remaining notes are on the crystal's structure and ground state.", "The gap in r²SCAN+rVV10 is typically 20 to 30% too narrow, by our tests.", "With spin–orbit coupling a gap in r²SCAN+rVV10 is usually too narrow, so it needn't be nearer the real one than the gap without."], "caution": "Some of these results are doubtful; see the notes after them.", "structure": {"cell": {"a": 6.146, "b": 14.265, "c": 6.137}, "sites": [["Cs", "4g", 0, 0.25, 0.26], ["Li", "4a", 0.25, 0, 0], ["Hg", "4d", 0, 0, 0.5], ["S", "8m", 0, 0.1057, 0.7886]], "relaxed_in": "r²SCAN+rVV10", "starting_structure": "a guess, made by putting other elements into another crystal's structure, and relaxing or resizing it with learned potentials"}, "values": {"stable_charges": null, "transition_levels": null, "formation_energy_with_fermi_level_at_valence_band_top_eV": null, "formation_energy_with_fermi_level_in_mid_gap_eV": null}, "ground_state": {"method": "r²SCAN+rVV10", "program": "our DFT code", "energy_above_hull_meV_per_atom": 0, "magnetic_order": "none"}, "notes_on_the_results": {"notes": ["The band edges are HSE06's, by our DFT code, 3.5 eV apart. Aligned by the mean electrostatic potential, HSE06's valence-band top lies 0.43 eV below r²SCAN+rVV10's, and its conduction-band bottom 0.18 eV above r²SCAN+rVV10's, whose gap is 2.88 eV with the supercell's settings. These values leave out spin–orbit coupling, which narrows the ground state's gap by 0.20 eV. Unless it is said below, a deep level stays put while those edges move, so its depth changes by that edge's shift.", "The defect's levels aren't settled, since at a charge of −2 and −3 the whole cell rearranged. Started from the same rearrangement, the perfect supercell gains nothing that matters in PBEsol, so the rearrangement is the defect's own, and reaches too far for this cell.", "The study goes on without counting those runs of the defect, so none of the numbers below is settled. As the Fermi level rises through the gap, the defect's charge goes from +1 to 0, then −1, then −3. (+1/0) lies 1.41 eV above the valence-band top and 2.08 eV below the conduction-band bottom. (0/−1) lies 1.67 eV above the valence-band top and 1.82 eV below the conduction-band bottom. (−1/−3) lies 3.33 eV above the valence-band top and 0.16 eV below the conduction-band bottom. It takes more than one electron at once (negative U), and there the charge −2 lies 0.41 eV higher. A missing state could only deepen the donor level.", "At a charge of +1, it has 2 Li at 1.88 Å and 1 Hg at 2.27 Å, where S had 1 Hg at 2.33 Å and 2 Li at 2.51 Å, and lies 0.8 Å off the site, and one Hg atom has moved 0.8 Å off its site. At a charge of 0, with one unpaired electron and 79% of the atoms' spin on one S and one Hg, it has 2 Li at 1.84 Å, where S had 1 Hg at 2.33 Å and 2 Li at 2.51 Å (of which 1 Hg is now 2.80 Å away), and lies 1.0 Å off the site. At a charge of −1, it has 2 Li at 1.80 Å, where S had 1 Hg at 2.33 Å and 2 Li at 2.51 Å (of which 1 Hg is now 2.95 Å away), and lies 1.4 Å off the site, and one Hg atom has moved 0.8 Å towards the defect's site. At a charge of −3, it has 1 Li at 1.78 Å, where S had 1 Hg at 2.33 Å and 2 Li at 2.51 Å (of which 1 Li is now 3.73 Å away and 1 Hg is now 2.72 Å away), and lies 1.7 Å off the site, and one Hg atom has moved 1.2 Å towards the defect's site.", "Formation energy, not settled: 1.73 eV with the Fermi level in mid-gap (0.40 eV at the valence-band top and −0.34 eV at the conduction-band bottom), under the conditions of growth that favour the defect most, with chemical potentials, counted from the elements at 0 K, of −4.42 eV for F and −0.76 eV for S, in equilibrium with elemental Hg, solid Cs₂HgS₂ (structure by analogy) and solid LiF from the Materials Project. Where the energy is below zero, the defect would form until it had moved the Fermi level.", "At a charge of 0 the defect can capture an electron from the conduction-band bottom, which frees 1.82 eV. Its luminescence isn't settled, since its levels aren't, so these numbers are only for information. The atoms then move, by 9.8 amu^½ Å in mass-weighted distance, and give 0.76 eV to phonons, so the emission peaks at 1.06 eV. Of that relaxation, 0.19 eV is the correction for the cell's size, mostly for the ions' polarisation beyond it. The motion and its forces are only those within the cell. By the forces that set off that motion, the phonons' mean energy is 27 meV, and so the Huang–Rhys factor is 28. That makes the band 0.34 eV wide at half its height in the cold, and 0.49 eV at 300 K. The two states' parabolas cross 0.37 eV up, which is the classical barrier to capture without light. Any error in HSE06's gap passes into these energies.", "At a charge of −2 and −3 at least one starting structure didn't settle, or rearranged the whole cell, and is left out. That near the conduction-band bottom, and at so high a charge, (−1/−3) may not lie in the gap at all, given the error of the correction for the cell's size.", "These further numbers aren't settled. States at a charge of −2 and −3 aren't counted, since the whole cell rearranged. If they are counted, then by r²SCAN+rVV10's own states, at +1, 0, −1, −2 and −3, (−1/−3) lies 0.62 eV below the conduction-band bottom, and the uncounted state at a charge of −2 misses being stable by 0.11 eV.", "The remaining notes are on the crystal's structure and ground state.", "Learned potentials relaxed some other structures of this formula and put them higher, and DFT didn't calculate them, so one may still be lower."], "on_the_method": {"known_error": "Twenty donors' levels were 0.15 eV from measured ones on average, but the seven deeper than 0.1 eV were 0.4 off and the worst 1.4; formation energies were 0.5 eV off for Schottky and Frenkel pairs, nearly all in halides, and a like calculation of neutral oxygen vacancies was 0.8 eV off."}}, "run_times": {"this_property": ["Our DFT code, r²SCAN single point, 2 runs (10 atoms): 8 s (36 k-points) and 15 s (144 k-points) on 4 vCPUs (Intel Xeon).", "Our DFT code, r²SCAN single point with band energies, 4 runs (10 atoms): from 5 s (90 k-points, bands at 4 k-points) to 22 s (36 k-points, bands at 64 k-points) on 4 vCPUs, summing to 54 s.", "Our DFT code, HSE06 single point with band energies (10 atoms, 36 k-points, bands at 4 k-points): 46 s on 16 vCPUs (AMD EPYC).", "Our DFT code, r²SCAN DFPT Γ-point phonons, permittivity and Born charges with their ground state (10 atoms, 36 k-points, further k-points of its own for the field's response): 15 s on 16 vCPUs (AMD EPYC).", "pydefect, finite-size charge corrections, 25 runs: 1 to 3 s each on 4 vCPUs (AMD EPYC), summing to 52 s.", "Its runs, timed or not, include those on the perfect crystal, and any on an element, but not those behind its hull of competing phases."]}}